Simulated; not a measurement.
{"formula": "Zr6P2S", "space_group": "C2/m", "property": "relaxed structure and formation energy", "method": {"name": "r²SCAN", "program": "dft", "known_error": "On compounds other than oxides and halides in our tests, it missed measured formation enthalpies by 0.06 eV per atom and volumes by 1.6% on average. Its competing phases and elements may have used any of our builds. Put on one zero, their energies agreed within 0.13 meV per atom in nine of ten, but about one magnetic run in fifty ended in another state."}, "notes": ["A learned potential took the relaxation's first steps, and DFT finished it. No distortion of lower symmetry was looked for, except any that an order of spins or orbitals brings, so the crystal may be unstable against one.", "The hull is built from a list of measured and predicted phases of these elements, in the same method. Most of those were relaxed by a learned potential and then loosely by DFT, which in a few left the potential's cell as it was.", "In our tests the cohesive energies of 22 transition metals missed by 0.4 eV per atom on average, and a compound carries its elements' errors in proportion.", "The states at the Fermi level are averaged over about 0.1 eV.", "A label such as Zr1 counts that element's sites, in the structure's order.", "Our list of phases has no other structure of this formula, so none was compared."], "values": {"formation_energy_eV_per_atom": -1.18, "energy_above_hull_meV_per_atom": 51, "cohesive_energy_eV_per_atom": 6.05, "band_gap_eV": 0.0, "states_at_fermi_level_per_eV_per_atom": 0.71, "unenhanced_sommerfeld_coefficient_mJ_per_K2_per_mol_of_atoms": 1.66, "density_g_per_cm3": 6.09, "volume_Å3_per_atom": 19.44, "magnetic_order": "none", "dimensions_of_bonding": 3, "is_polar": false, "nearest_neighbours_Å": {"Zr–S": 2.49, "Zr–P": 2.68}, "neighbours": {"Zr1": "1 S at 2.49 Å, 2 P at 2.68 Å and 12 Zr at 3.17 to 3.71 Å", "Zr2": "2 S at 2.53 Å, 3 P (2 at 2.74 and 1 at 2.90 Å) and 11 Zr at 3.11 to 3.71 Å", "Zr3": "3 P (2 at 2.72 and 1 at 2.80 Å) and 11 Zr at 3.16 to 3.60 Å", "P": "8 Zr at 2.68 to 2.90 Å", "S": "6 Zr (2 at 2.49 and 4 at 2.53 Å) [SZr₆ octahedron]"}, "lowest_mixture_of_other_formulas": [{"formula": "Zr3P", "space_group": "P4_2/n", "share_of_atoms": 0.533, "formation_energy_eV_per_atom": -0.944, "structure_is_from": "the Materials Project"}, {"formula": "Zr7P4", "space_group": "C2/m", "share_of_atoms": 0.244, "formation_energy_eV_per_atom": -1.286, "structure_is_from": "the Materials Project"}, {"formula": "ZrS", "space_group": "P-6m2", "share_of_atoms": 0.222, "formation_energy_eV_per_atom": -1.859, "structure_is_by_analogy": true}], "energy_above_that_mixture_meV_per_atom": 51}, "structure": {"cell": {"a": 11.503, "b": 3.587, "c": 8.482, "beta": 91.32}, "sites": [["Zr", "4i", 0.0669, 0, 0.7226], ["Zr", "4i", 0.3503, 0, 0.94], ["Zr", "4i", 0.3543, 0, 0.5633], ["P", "4i", 0.26, 0, 0.2559], ["S", "2a", 0, 0, 0]], "relaxed_in": "r²SCAN", "before_relaxation": {"source": "a calculated one from the Alexandria database", "space_group": "C2/m", "cell": {"a": 11.508, "b": 3.607, "c": 8.474, "beta": 91.54}, "sites": [["Zr", "4i", 0.0669, 0, 0.7218], ["Zr", "4i", 0.3501, 0, 0.94], ["Zr", "4i", 0.3546, 0, 0.564], ["P", "4i", 0.26, 0, 0.2562], ["S", "2a", 0, 0, 0]]}}, "notes_on_the_results": {"notes": ["Through its 2 P and 1 S, Zr1 shares edges with 4 Zr, and corners with 11 Zr (Zr–P/S–Zr 70 to 180°). Through its 3 P and 2 S, Zr2 shares edges with 9 Zr, and corners with 13 Zr (Zr–S/P–Zr 92 to 180°). Through its 3 P, Zr3 shares edges with 4 Zr, and corners with 13 Zr (Zr–P–Zr 70 to 140°).", "The formation energy is relative to ω-Zr (lower in r²SCAN than its usual form), black P (measured enthalpies usually start from red P or else from white P, which lies higher) and orthorhombic S₈.", "No lower state came from starting with parallel or opposed spins."]}, "run_times": {"relaxation_and_ground_state": ["The learned potential PET-MAD, first guess at the structure, which DFT may not use (9 atoms): 10 s on 4 vCPUs (Intel Xeon).", "r²SCAN single point, 3 runs (9 atoms): from 13 s (225 k-points, light settings) to 16 s (60 k-points, spin-polarised) on 4 vCPUs (AMD EPYC), summing to 42 s.", "r²SCAN single point, 9 runs: from 9 s (9 atoms, 225 k-points, spin-polarised, light settings) to 17 s (18 atoms, 120 k-points, spin-polarised, light settings) on 16 vCPUs (AMD EPYC), summing to 1.8 min.", "r²SCAN relaxation, 2 runs (9 atoms): 13 s (240 k-points, 6 steps) and 19 s (576 k-points, 4 steps) on 16 vCPUs (AMD EPYC).", "r²SCAN single point with band energies (9 atoms, 288 k-points, bands at 347 k-points): 14 s on 16 vCPUs (AMD EPYC).", "Together these used 45 vCPU-minutes."]}}